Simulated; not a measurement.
{"formula": "Ag2PdCl5", "space_group": "Cmcm", "property": "plasma frequency and Fermi velocity", "method": {"name": "r²SCAN+rVV10", "program": "The DFT code and BoltzTraP2 26.3.1", "known_error": "In our tests on 28 metals, its plasma frequencies missed the measured ones by 13% in the median and were mostly too high, most of all in the magnets Fe and FeSn, at 1.7 and 2.6 times the measured."}, "notes": ["BoltzTraP2 interpolated the bands from 276 irreducible k-points. The sums over the Fermi surface are at 300 K, without spin–orbit coupling. The plasma frequency is Drude's, unscreened. All electrons are taken to have one mean free path λ, which isn't calculated. Correlations that make electrons heavier are left out."], "caution": "Some of these results are doubtful; see the notes after them.", "values": {"plasma_frequency_eV": 2.32, "rms_fermi_velocity_1e5_m_per_s": 7.86, "resistivity_times_mean_free_path_1e-16_ohm_m2": 72.6, "lowest_plasma_frequency_eV": 0.21, "highest_plasma_frequency_eV": 4.0, "resistivity_times_mean_free_path_along_best_axis_1e-16_ohm_m2": 24.4, "resistivity_times_mean_free_path_along_worst_axis_1e-16_ohm_m2": null}, "structure": {"cell": {"a": 5.115, "b": 12.36, "c": 12.213}, "sites": [["Ag", "8f", 0, 0.1521, 0.0743], ["Pd", "4c", 0, 0.8051, 0.25], ["Cl", "4c", 0, 0.2978, 0.25], ["Cl", "8f", 0, 0.0602, 0.6185], ["Cl", "8f", 0, 0.3266, 0.6105]], "relaxed_in": "r²SCAN+rVV10", "starting_structure": "a calculated one from the Alexandria database"}, "ground_state": {"method": "r²SCAN+rVV10", "program": "dft", "energy_above_hull_meV_per_atom": 23, "magnetic_order": "none"}, "notes_on_the_results": {"notes": ["The plasma frequency is 4.00 eV along a, 0.23 along c and 0.21 along b, with a root mean square of 2.32. On their own k-mesh, these sums have 0.080 states per eV and atom at the Fermi level.", "The resistivity times λ is 24.4 × 10⁻¹⁶ Ω m² along a, 6000 along c and 8500 along b, with a harmonic mean of 72.6. A product of over 999 isn't given as a value, since it is only rough, and the k-mesh's noise can make it far too low.", "Its free electrons move almost only along one direction. Such a metal often opens a gap by a Peierls distortion, which needs a larger cell or less symmetry than the relaxation allows.", "The remaining notes are on the crystal's structure and ground state.", "In our runs, under 1% of the halogen-rich crystals that began from a measured structure were metals without moments. So the real crystal may distort, split its valences or take moments, and have a gap, though HSE06 seldom opened one in such a metal's own structure."]}, "run_times": {"this_property": ["r²SCAN+rVV10 single point with band energies, 5 runs (16 atoms, 144 k-points): from 14 s (bands at 50 k-points) to 46 s (bands at 320 k-points) on 16 vCPUs (Intel Xeon), summing to 2.8 min.", "BoltzTraP2, band interpolation and Boltzmann transport, 3 runs (16 atoms, 7 bands): from 3 s (50 irreducible k-points) to 3 s (276 irreducible k-points) on 4 vCPUs (AMD EPYC), summing to 9 s.", "Together these used 45 vCPU-minutes."]}}